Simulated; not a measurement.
{"formula": "C26H34N4", "space_group": "P-1", "property": "refractive index and optical absorption", "method": {"name": "r²SCAN+rVV10 by independent particles, moved to HSE06's gap, without excitons, local fields, phonons or spin–orbit coupling", "program": "dft", "known_error": "In our tests on three crystals of molecules or rare-gas atoms the refractive index was 6 to 9% too high, partly because their relaxed cells are denser than the measured ones."}, "notes": ["Local fields, which are strong in a molecule or a molecular ion, would lower the index most along its bonds, and can halve the birefringence.", "The onsets rest on HSE06's gap, which is too narrow in such crystals, and leave out excitons, which lower a real edge and so take back much of that error, or reverse it. In our two tests, that gap lay 0.3 and 0.4 eV above the measured edge of absorption.", "Coordinates of k are in the reciprocal axes of the conventional cell."], "caution": "The crystal's structure or ground state is in some doubt; see the notes after the results.", "values": {"refractive_index_at_long_wavelengths": 1.86, "electronic_permittivity": 3.47, "refractive_index_at_589_nm": 2.0, "refractive_index_at_589_nm_by_polarisation": {"at 47° from c": 1.65, "at 21° from b": 2.1, "at 38° from a": 2.22}, "birefringence_at_long_wavelengths": 0.429, "birefringence_at_589_nm": 0.566, "abbe_number": null, "onset_of_direct_absorption_at_1_per_μm_eV": 2.32, "onset_above_band_gap_eV": 0.0, "onset_of_direct_absorption_at_10_per_μm_eV": 3.84, "direct_absorption_at_589_nm_per_μm": 0, "efficiency_of_an_ideal_solar_cell_0.5_μm_thick_by_direct_absorption_percent": 15.5}, "structure": {"cell": {"a": 5.193, "b": 8.115, "c": 12.139, "alpha": 79.33, "beta": 88.1, "gamma": 89.44}, "sites": [["C", "2i", 0.0079, 0.0906, 0.2235], ["C", "2i", 0.0444, 0.6134, 0.8101], ["C", "2i", 0.0632, 0.3779, 0.4319], ["C", "2i", 0.1285, 0.2437, 0.3646], ["C", "2i", 0.1428, 0.649, 0.4886], ["C", "2i", 0.1776, 0.9212, 0.8684], ["C", "2i", 0.2065, 0.5268, 0.4193], ["C", "2i", 0.2307, 0.6249, 0.9015], ["C", "2i", 0.2924, 0.798, 0.4734], ["C", "2i", 0.351, 0.7793, 0.0411], ["C", "2i", 0.4147, 0.5638, 0.3392], ["C", "2i", 0.4521, 0.2892, 0.6746], ["C", "2i", 0.4859, 0.8299, 0.3934], ["H", "2i", 0.0008, 0.0235, 0.7124], ["H", "2i", 0.091, 0.5053, 0.7712], ["H", "2i", 0.1518, 0.4057, 0.1517], ["H", "2i", 0.1269, 0.0282, 0.9082], ["H", "2i", 0.1245, 0.1216, 0.4205], ["H", "2i", 0.207, 0.1, 0.1875], ["H", "2i", 0.2201, 0.5104, 0.9653], ["H", "2i", 0.2519, 0.8869, 0.5279], ["H", "2i", 0.3358, 0.6673, 0.1063], ["H", "2i", 0.3272, 0.2574, 0.3299], ["H", "2i", 0.2964, 0.2643, 0.7373], ["H", "2i", 0.3741, 0.9432, 0.8307], ["H", "2i", 0.3059, 0.8883, 0.0793], ["H", "2i", 0.4298, 0.6345, 0.8653], ["H", "2i", 0.4088, 0.053, 0.6185], ["H", "2i", 0.4693, 0.4728, 0.2879], ["H", "2i", 0.4471, 0.2094, 0.9913], ["N", "2i", 0.0537, 0.7651, 0.7242], ["N", "2i", 0.1705, 0.7689, 0.9538]], "relaxed_in": "r²SCAN+rVV10", "starting_structure": "a measured one from the Crystallography Open Database"}, "ground_state": {"method": "r²SCAN+rVV10", "program": "dft", "energy_above_hull_meV_per_atom": 144, "magnetic_order": "none"}, "notes_on_the_results": {"notes": ["Every transition is moved up by 0.54 eV, which makes the least direct gap 2.32 eV, as in HSE06. That is also its band gap.", "The transition across r²SCAN+rVV10's least direct gap, at the zone-boundary point k = (0.5, 0.5, 0), is weak: its Kane energy 2|p|²/m is 0.49 eV, as a mean over polarisations. The first transition at that point whose mean Kane energy is 1 eV or more lies 1.54 eV higher.", "Some polarisation reaches 1 per μm at 2.32 eV, and each has done so by 3.82 eV. But they don't all reach it at once until 4.27 eV.", "Up to 9 eV, the mean ε₂, smoothed by 0.1 eV, has 5 peaks, of which the lowest in energy and the most prominent are 0.82 at 2.6 eV, 5.6 at 4.2 eV, 1.6 at 6.1 eV and 1.9 at 7.8 eV.", "The mean index rises by 0.0912 from 656 to 486 nm, for an Abbe number of 11.0, which doesn't count, since the crystal absorbs at or near those wavelengths.", "Sunlight (AM1.5G) offers 8.7 mA/cm² above the band gap of 2.32 eV, of which a film 500 nm thick on a mirror, with no reflection at its front, absorbs 8.4. With only the radiative loss of a perfect absorber with that gap, a film's efficiency would be 15.5%.", "The remaining notes are on the crystal's structure and ground state.", "Its volume ends 5% smaller than in the measured structure from which it began. The calculation leaves out thermal and zero-point expansion.", "In our tests on crystals of molecules, so narrow a gap in r²SCAN+rVV10 was typically 25 to 40% narrower than HSE06's, which may itself be too narrow."]}, "run_times": {"this_property": ["HSE06 single point with band energies (64 atoms, 24 k-points, bands at 4 k-points): 23 s on 32 vCPUs (AMD EPYC).", "r²SCAN+rVV10 single point with independent-particle optics (64 atoms, 36 k-points, 18-point k-mesh for the optics, 215 bands, k·p interpolation between the k-points): 24 s on 16 vCPUs (AMD EPYC).", "r²SCAN+rVV10 single point with independent-particle optics (64 atoms, 36 k-points, 1 k-point for the optics, 79 empty bands): 54 s on 16 vCPUs (Intel Xeon).", "Together these used 33 vCPU-minutes."]}}